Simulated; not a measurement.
{"formula": "La6Co2Ir", "space_group": "P-31m", "property": "a calculation that gave no result", "of": {"calculation": "magnetocrystalline anisotropy", "settings": {"functional": "r2SCAN", "self-consistent": false}}, "method": {"name": "magnetocrystalline anisotropy, for the crystal as relaxed in r²SCAN+rVV10", "program": "dft"}, "notes": ["The remaining notes are on the crystal's structure and ground state.", "r²SCAN puts the magnetic metals Cr, Fe and Co too low in energy beside many of their compounds, so one that has been made can seem unstable, most of all where that element is among its competing phases."], "caution": "The crystal's structure or ground state is in some doubt; see the notes after the results.", "structure": {"cell": {"a": 7.095, "c": 6.557}, "sites": [["La", "6k", 0.3433, 0, 0.2244], ["Co", "2c", "1/3", "2/3", 0], ["Ir", "1a", 0, 0, 0]], "relaxed_in": "r²SCAN+rVV10", "starting_structure": "a calculated one from the Alexandria database"}, "ground_state": {"method": "r²SCAN+rVV10", "program": "dft", "energy_above_hull_meV_per_atom": 118, "magnetic_order": "ferromagnetic", "kind_of_order_is_decided_in_this_method": false}, "notes_on_the_results": {"notes": ["The anisotropy is not settled, since the spins' response to spin–orbit coupling could not be solved.", "The remaining notes are on the crystal's structure and ground state.", "The magnetic order is undecided, since no order with opposed spins was tried. DFT often gives a metal weak moments that the real one lacks, so this one's may not be real."]}, "run_times": {"this_calculation": ["r²SCAN single point with force-theorem magnetic anisotropy, stopped by an error (9 atoms, 150 k-points, spin-polarised): 50 s on 16 vCPUs (AMD EPYC)."]}}